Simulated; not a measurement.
{"formula": "KOs2O6", "space_group": "I4_122", "property": "sound speeds, the Debye temperature, and rough estimates of the thermal conductivity", "method": {"name": "Christoffel's equation for sound, starting from the crystal as relaxed in r²SCAN+rVV10", "program": "dft", "run_in": "r²SCAN+rVV10", "by_quantity": ["Debye temperature, longitudinal speed of sound, transverse speed of sound: r²SCAN+rVV10, from the elastic constants"], "in_general": "The elastic constants, from strained cells in the ground state's own method, give the speeds and the Debye temperature. Cahill's model gives the conductivity of a glass, and Slack's formula a rough one for the crystal, with no scattering calculated and the anharmonicity guessed from Poisson's ratio. In our test on 51 measured crystals, with r²SCAN's elastic constants, Slack's was typically off by a factor of 2.6, either way. The ground state's own program gives the stresses. Our own scripts fit the elastic constants to them, and apply the published formulas.", "caveats": ["The ground state's runs didn't search the filling of the open d or f shell, so a state of lower energy, perhaps with a gap, may have been missed."]}, "caution": "Some of these results are doubtful; see the notes after them.", "structure": {"cell": {"a": 7.116, "c": 10.048}, "sites": [["K", "4a", 0, 0, 0], ["Os", "8f", 0.504, 0.25, 0.125], ["O", "8c", 0, 0, 0.307], ["O", "8d", 0.3174, 0.3174, 0], ["O", "8e", 0.2978, 0.7022, 0]], "relaxed_in": "r²SCAN+rVV10", "starting_structure": "a measured one from the Crystallography Open Database"}, "values": {"longitudinal_sound_speed_of_a_polycrystal_in_km/s": 5.91, "shear_sound_speed_of_a_polycrystal_in_km/s": 3.46, "Debye_mean_of_the_sound_speeds_in_km/s": 3.82, "highest_sound_speed_in_any_direction_in_km/s": 6.09, "lowest_sound_speed_in_any_direction_in_km/s": 3.09, "acoustic_impedance_of_a_polycrystal_in_MRayl": 39.8, "Debye_temperature_from_the_elastic_constants_in_K": 471, "least_lattice_thermal_conductivity_at_300_K_by_Cahill's_model_in_W/(m_K)": 1.05, "lattice_thermal_conductivity_at_300_K_by_Slack's_formula_in_W/(m_K)": null}, "notes_on_the_results": {"notes": ["Sound, from the elastic constants by the DFT code's r²SCAN+rVV10: in a polycrystal 5.91 km/s lengthwise and 3.46 in shear, from a bulk modulus of 128 GPa, a shear modulus of 80.4 GPa and a density of 6.73 g/cm³. Its acoustic impedance is 39.8 MRayl.", "The three waves' speeds in km/s are 5.97, 3.68 and 3.09 along a; 5.79, 3.68 and 3.68 along c. Over all directions they range from 3.09 to 6.09.", "Debye temperature: 471 K, from a mean speed of 3.82 km/s, which is over the single crystal's directions and weights the slowest waves most.", "Cahill's model gives 1.05 W/(m K) at 300 K for the conductivity that its lattice would have as a glass, which is roughly the least that it could have.", "In r²SCAN+rVV10 it is a metal, whose electrons carry and scatter heat, so Slack's estimate is left out.", "A strain moves atoms by up to 0.29 Å, so a constant may depend on the strain's size."]}, "run_times": {"this_calculation": ["r²SCAN+rVV10 relaxation in a fixed cell for the elastic constants, 2 runs (36 atoms, 700 k-points, spin-polarised): 37 min (18 steps) and 43 min (20 steps) on 32 vCPUs (AMD EPYC).", "r²SCAN+rVV10 relaxation in a fixed cell for the elastic constants, 9 runs (36 atoms, 700 k-points, spin-polarised): from 8.7 min (5 steps) to 17 h (15 steps) on 16 vCPUs, summing to 26 h.", "r²SCAN+rVV10 single point for the elastic constants (36 atoms, 700 k-points, spin-polarised): 2.2 min on 16 vCPUs (AMD EPYC).", "Together these used 455 vCPU-hours."]}}